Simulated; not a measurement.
{"formula": "Y3MgCuAu2In2", "space_group": "Amm2", "property": "Bader charges", "method": {"name": "r²SCAN, with Bader's analysis of the density", "program": "our DFT code", "known_error": "In our tests on over 100 crystals, our DFT code's and VASP's mean charges of an element differed by 0.01 e in the median, and by about 0.3 e at most, in perchlorates, where our DFT code's match a calculation with all the electrons."}, "notes": ["A Bader charge is not an oxidation state: in a salt it's usually smaller, and in an alloy it also counts how the atoms share the space.", "Our own script averages the atoms' charges, and gives any maximum of the density on a bond between two like atoms of a non-metal or metalloid to those atoms.", "Electrons between the atoms, as in an electride, count as an atom's unless the density has a maximum there.", "The values leave out spin–orbit coupling."], "values": {"mean_charges_e": {"Y": 1.69, "Mg": 1.42, "Cu": -1.41, "Au": -2.11, "In": -0.44}, "mean_basin_volumes_Å3": {"Y": 16.3, "Mg": 7.6, "Cu": 24.2, "Au": 33.2, "In": 25.8}}, "structure": {"cell": {"a": 3.906, "b": 13.283, "c": 7.661}, "sites": [["Y", "2a", 0, 0, 0], ["Y", "4d", 0, 0.2056, 0.3887], ["Mg", "2b", 0.5, 0, 0.3502], ["Cu", "2a", 0, 0, 0.5898], ["Au", "4e", 0.5, 0.1629, 0.0973], ["In", "4e", 0.5, 0.1223, 0.7113]], "relaxed_in": "r²SCAN", "starting_structure": "a calculated one from the Open Quantum Materials Database"}, "ground_state": {"method": "r²SCAN", "program": "our DFT code", "energy_above_hull_meV_per_atom": 0, "magnetic_order": "none"}, "run_times": {"this_property": ["Our DFT code, r²SCAN single point with Bader charges (9 atoms, 480 k-points): 60 s on 4 vCPUs (AMD EPYC)."]}}